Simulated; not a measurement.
{"formula": "Ta3Mo2Mn", "space_group": "Cmmm", "property": "optical response and colour of a metal", "method": {"name": "r²SCAN", "program": "dft", "known_error": "In our tests on 21 metals, its reflectance near 633 nm missed the measured one by 4 percentage points in the median, but by 19 to 28 in copper, TiN and AuAl₂, and in an earlier test by 38 in VN."}, "notes": ["The spectrum is that of independent particles, without local fields or spin–orbit coupling. The free electrons' damping isn't calculated, but taken as 0.1 eV. The transitions between bands are smeared by 0.1 eV, and their lifetimes, which would smooth peaks and dips, are left out.", "A reflectance is a flat surface's at normal incidence, and the colour is that of its mirror reflection in daylight. They and ε are means over polarisations. The film is free-standing and has that mean ε, and the sunlight is AM1.5G. The sphere is far smaller than the wavelength, and a value for a range is a mean over photon energy.", "The lowest plasmon is taken as the first energy at which ε₁ rises through zero with an ε₂ under 2, or under 5 if that zero is sharp. The strongest peak of energy loss can lie far higher. Over 8 eV ε₁ often grazes zero, so the plasmon can be many eV wide, and another zero could have counted. Its energy hasn't been tested against measurement."], "structure": {"cell": {"a": 4.474, "b": 13.428, "c": 6.339}, "sites": [["Ta", "4k", 0, 0, 0.2544], ["Ta", "8n", 0, 0.3307, 0.2576], ["Mo", "2b", 0.5, 0, 0], ["Mo", "2c", 0.5, 0, 0.5], ["Mo", "4i", 0, 0.1669, 0], ["Mn", "4j", 0, 0.1679, 0.5]], "relaxed_in": "r²SCAN", "starting_structure": "a calculated one from the Alexandria database"}, "values": {"unscreened_plasma_energy_of_free_electrons_eV": 6.21, "least_unscreened_plasma_energy_over_polarisations_eV": 6.0, "polarisation_of_plasmon_and_onset": "none, as they are those of the mean ε", "lowest_plasmon_eV": 15.33, "interband_onset_eV": null, "reflectance_percent": {"450 nm": 55, "550 nm": 54, "633 nm": 53, "650 nm": 54}, "permittivity_at_633_nm": {"ε1": 3.0, "ε2": 22}, "interband_ε2": {"0.5 eV": 49, "0.75 eV": 38, "1 eV": 34, "1.25 eV": 26, "1.5 eV": 23, "2 eV": 22, "3 eV": 21, "5 eV": 18}, "colour_CIELAB": {"L*": 78, "a*": 0, "b*": -1, "C*": 1}, "sunlight_absorbed_by_an_opaque_piece_percent": 37, "daylight_through_a_10_nm_film_percent": 19, "width_of_hyperbolic_range_eV": 0.0, "absorption_of_a_small_sphere_in_water_um2_per_um3": {"400 to 700 nm": 11, "700 to 1350 nm": 5.0}, "mean_interband_ε2_from_800_to_2500_nm": 33}, "ground_state": {"method": "r²SCAN", "program": "dft", "energy_above_hull_meV_per_atom": 49, "magnetic_order": "none"}, "notes_on_the_results": {"notes": ["The free electrons' plasma energy is 6.21 eV (6.2 along a, 6.0 along b and 6.4 along c). The mean ε₁ first rises through zero at 1.73 eV, but with an ε₂ of 22 that is too damped to count as a plasmon. The lowest zero that is sharp, or has little loss, is the plasmon at 15.33 eV.", "The mean ε₂ of the transitions between bands is already over 1 at 0.3 eV, the lowest energy that is looked at, so no onset is given. A clear window, in which it stays under 1 just above the plasmon, is looked for only where the plasmon lies under 5 eV.", "The absorption of a small sphere of it in water has no strong, clear peak between 0.5 and 5 eV, but rises to 29 μm² per μm³ by 5 eV. The sphere's plasmon needs ε₁ near −3.5 and a small ε₂.", "From 4.15 eV to 4.35 eV, ε₁ is negative for one polarisation and positive for another, and that is the widest of several such stretches. But to count as hyperbolic it has to be larger in size than ε₂ in both, and no such range is 0.05 eV wide. Within that stretch it comes nearest at 4.24 eV, where ε is −0.56 + 20i along a, −1.3 + 20i along b and 0.40 + 19i along c."]}, "run_times": {"this_property": ["r²SCAN single point with independent-particle optics (12 atoms, 320 k-points, 80-point k-mesh for the optics, 202 bands, k·p interpolation between the k-points): 2.3 min on 4 vCPUs (AMD EPYC)."]}}